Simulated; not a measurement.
{"formula": "Hg2GeS4", "space_group": "I-4", "property": "effective masses", "method": {"name": "r²SCAN without spin–orbit coupling or phonons, as the bare bands' conductivity masses, averaged over each edge's carriers at 300 K", "program": "The DFT code and BoltzTraP2 26.3.1", "known_error": "In our tests against HSE06 with spin–orbit coupling, r²SCAN's mean masses were 8% off for the electrons of 12 semiconductors and 13% off for the holes of nine, which were mostly too light."}, "notes": ["A carrier's mass is the harmonic mean over directions.", "The distance to the next band is the least at one k-point, among the states within 0.1 eV of the edge.", "Coordinates of k are in the reciprocal axes of the conventional cell.", "The remaining notes are on the crystal's structure and ground state.", "The gap in r²SCAN is typically 20 to 30% too narrow, by our tests."], "caution": "Some of these results are doubtful; see the notes after them.", "values": {"electron_mass_mₑ": 0.2, "electron_masses_by_direction_mₑ": {"in the ab plane": 0.19, "along c": 0.22}, "electron_density_of_states_mass_mₑ": 0.19, "effective_density_of_conduction_states_at_300_K_per_cm3": 2.1e+18, "conduction_bottom_at": "Γ", "distance_to_the_next_conduction_band_eV": 1.61, "hole_mass_mₑ": 1.1, "hole_masses_by_direction_mₑ": {"in the ab plane": 0.92, "along c": 2.1}, "hole_density_of_states_mass_mₑ": 3.3, "effective_density_of_valence_states_at_300_K_per_cm3": 1.5e+20, "valence_top_at": "zone-boundary point k = (0.5, 0.5, 0.5)", "distance_to_the_next_valence_band_eV": 0.0}, "structure": {"cell": {"a": 5.512, "c": 11.065}, "sites": [["Hg", "2a", 0, 0, 0], ["Hg", "2c", 0, 0.5, 0.25], ["Ge", "2b", 0, 0, 0.5], ["S", "8g", 0.1949, 0.2496, 0.6258]], "relaxed_in": "r²SCAN", "starting_structure": "a calculated one from the Open Quantum Materials Database"}, "ground_state": {"method": "r²SCAN", "program": "dft", "energy_above_hull_meV_per_atom": 12, "magnetic_order": "none"}, "notes_on_the_results": {"notes": ["HSE06 puts the valence top at Γ, so the holes' masses may differ from these."]}, "run_times": {"this_property": ["r²SCAN single point with band energies, 2 runs (7 atoms, 4×4×4 k-mesh): 17 s (bands at 67 k-points) and 18 s (bands at 77 k-points) on 4 vCPUs (Intel Xeon).", "r²SCAN single point with band energies, 4 runs (7 atoms, 4×4×4 k-mesh): from 7 s (bands at 320 k-points) to 12 s (bands at 259 k-points) on 16 vCPUs, summing to 38 s.", "BoltzTraP2, band interpolation and Boltzmann transport (7 atoms, 4 bands, 659 irreducible k-points): 35 s on 4 vCPUs (AMD EPYC).", "Together these used 15 vCPU-minutes."]}}